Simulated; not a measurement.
{"formula": "SrPd3Tl2", "space_group": "P6/mmm", "property": "electric field gradients and quadrupole couplings", "method": {"name": "r²SCAN", "program": "our DFT code", "known_error": "In our tests on 74 crystals, 83 quadrupole couplings of various elements lay typically 10% from the measured ones, and within 25% four times in five, though small ones can be far off."}, "notes": ["The gradients are for atoms at rest. Vzz is the tensor's principal value of largest size. A coupling is the size of eQVzz/h, for the isotope's tabulated quadrupole moment Q (Stone, IAEA, INDC(NDS)-0833, 2021).", "Spin–orbit coupling is left out, which can move the gradients at and beside Tl. In our tests it moved some heavy elements' by next to nothing, and Bi's in Bi₂Se₃ by over half.", "The gradient at Pd is what is left of large parts that cancel. In our repeats of gradients over 0.3 × 10²¹ V/m² that passed our other checks, our DFT code's and VASP's sizes differed by over a quarter at 3 of 36 sites of Pd and 12 of 55 of Pt.", "We haven't compared a gradient at Tl with measurement, so the known error doesn't cover it."], "caution": "Some of these results are doubtful; see the notes after them.", "values": {"sites": {"Sr": {"Vzz_1e21_V_per_m2": 1.74, "asymmetry": 0.0, "isotope": "87Sr", "quadrupole_coupling_size_MHz": 12.9, "highest_NQR_line_MHz": 2.14}, "Pd": {"Vzz_1e21_V_per_m2": -4.52, "asymmetry": 0.29, "Vzz_axis": "at right angles to c", "isotope": "105Pd", "quadrupole_coupling_size_MHz": 72.1, "highest_NQR_line_MHz": 21.3}, "Tl": {"Vzz_1e21_V_per_m2": -31.5, "asymmetry": 0.0}}}, "structure": {"cell": {"a": 5.895, "c": 4.367}, "sites": [["Sr", "1a", 0, 0, 0], ["Pd", "3g", 0.5, 0, 0.5], ["Tl", "2c", "1/3", "2/3", 0]], "relaxed_in": "r²SCAN", "starting_structure": "a calculated one from the Alexandria database"}, "ground_state": {"method": "r²SCAN", "program": "our DFT code", "energy_above_hull_meV_per_atom": 23, "magnetic_order": "none"}, "notes_on_the_results": {"notes": ["By Löwdin's projections, Pd's d orbitals hold 9.40 electrons, and dxy + dx²−y² − (dxz + dyz)/2 − dz² is +0.08, with z along the axis of Vzz. These counts move charge from anions to cations, so they compare only between sites with like neighbours, and to about 0.03 electron. A positive imbalance makes Vzz more positive, but uneven p orbitals, which aren't counted, often outweigh it.", "At Sr and Tl, a coarser mesh of k-points may change the gradient by up to a quarter, or by 0.04 × 10²¹ V/m² where it is small.", "The remaining notes are on the crystal's structure and ground state.", "The crystal lies 23 meV per atom above another structure of this formula, one from our own calculations in space group P6mm."]}, "run_times": {"this_property": ["Our DFT code, r²SCAN single point with electric field gradients (6 atoms, 3,724 k-points): 7 s on 16 vCPUs (Intel Xeon).", "Our DFT code, r²SCAN single point with electric field gradients (6 atoms, 1,815 k-points): 31 s on 4 vCPUs (Intel Xeon).", "Our DFT code, r²SCAN single point (6 atoms, 891 k-points): 17 s on 4 vCPUs (Intel Xeon).", "Together these used 5.1 vCPU-minutes."]}}